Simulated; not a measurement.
{"material": "a (001) superlattice of perovskite SrTiO₃ and BaTiO₃, with 2 and 2 planes of cations in turn, stress-free", "wanted": "its permittivity, soft modes and gap, as a capacitor's dielectric", "series": ["a (001) superlattice of perovskite SrTiO₃ and BaTiO₃, stress-free: the number of planes of each changes", "a (001) superlattice of perovskite SrTiO₃ and another oxide, with 2 and 2 planes of cations in turn, stress-free: that oxide changes", "a (hkl) superlattice of perovskite SrTiO₃ and BaTiO₃, with 2 and 2 planes of cations in turn, stress-free: the layers' plane changes"], "method": "Plane-wave PAW DFT in VASP 6.6.1 (a patched build, r10), at 0 K and without spin, in a neutral periodic cell, Sr₄Ba₄Ti₈O₂₄. It has a cutoff of 600 eV, mostly the GW potentials, a correction for Pulay stress, and 8 k-points, moved a quarter of a step off Γ. The learned potential PET-MAD searched for distortions from 34 shaken starts, and PBEsol relaxed its lowest minimum. Each functional relaxed the atoms and the lattice itself, and went on downhill wherever a vibration at Γ was unstable, alone or with a strain, whose stiffness was taken from the learned potential. So only distortions with this cell's period were tried. Force constants are by central differences: along all 117 directions in PBEsol, and along the soft and polar ones (19 in r²SCAN+rVV10 and 21 in the LDA) in the others, with PBEsol's between the rest. Optical permittivities and Born charges are by perturbation theory, which VASP doesn't have for meta-GGAs. So each permittivity that is labelled r²SCAN+rVV10 has that functional's structure and forces, but PBEsol's optical part and Born charges on that structure. For fields of 1 MV/cm, the atoms are relaxed at fixed strain under the field's forces on their zero-field Born charges, with the symmetry that the field leaves. Gaps are on a finer mesh through Γ. A hybrid's is for the r²SCAN+rVV10 structure, as PBEsol's gap there plus the hybrid's change from it on a coarse mesh. The dielectric-dependent hybrid is PBE0 with its share of exact exchange set to 1 over PBEsol's mean optical permittivity there.", "definitions": "Permittivities are relative and at fixed strain, for one domain with classical ions at 0 K, and have no part from moving walls, hopping defects or carriers. a, b and c are the conventional axes of the ideal perovskite structure, as this cell deforms them. Where it shears them, values along a, b and c are along the three perpendicular directions that lie nearest to them. A mean is a third of the trace. A numerical range is for every force constant being 0.1 eV/Å² stiffer or softer, and a permittivity is given as over a value where a direction that carries a dipole is too flat to resolve. The permittivity between two fields is the change in electric displacement over the change in field, each applied to the relaxed cell. An axis's soft mode is the lowest transverse vibration that gives at least a tenth of the ions' permittivity along it, or else the one that gives most. Where several give about a tenth, a slight change in the forces can change which that is. A negative frequency is an imaginary one. A polar distortion is one that allows a polarisation which the ions on their ideal sites wouldn't, and may be only a dopant's off-centring. Shifts are from the nearest ideal sites, less the anions' mean shift. Their polarisation has no part from the electrons, and includes that of the atoms that move around a dopant or vacancy, which isn't ferroelectricity. Space groups hold within 0.012 Å, and coordinations are Hoppe's effective ones. A cell's framework is the bonds of the cations on Ti's sites, up to 1.3 times each one's mean length. The cell counts as its phase while it keeps most of the ideal framework's bonds, gains few others, and keeps roughly its shape, so it may be tilted, distorted, or rebuilt around a dopant.", "known_errors": ["Against measurements, where the first method is judged by marks that were set beforehand. In these checks alone, a cell with any polar distortion counts as having a 1/ε of 0, since none of the measured crystals is ferroelectric.", "1/ε of titanates and KTaO₃ at room temperature, in r²SCAN+rVV10, PBEsol and the LDA: 5 values are off by a mean 46%, 61% and 32%, or with signs −43%, −61% and −12% (mark 20%). That misses. Scored again afterwards, with each polar cell's own permittivity: 5 values are off by a mean 36%, 42% and 32%, or with signs −33%, −41% and −12%.", "1/ε of rutile, titanates and BaZrO₃ under 50 K, in r²SCAN+rVV10, PBEsol and the LDA: 6 values are off by a mean 32%, 49% and 31%, or with signs −27%, −49% and −2.7% (mark 20%). That misses.", "1/ε between undoped oxides or their axes, in r²SCAN+rVV10, PBEsol and the LDA: 20 changes are off by 23%, 24% and 26% of their mean size (mark 50%); the sign is right in 20, 20 and 20 of 20 (mark 80%). That passes. Scored again afterwards, with each polar cell's own permittivity: 20 changes are off by 24%, 26% and 26% of their mean size; the sign is right in 20, 19 and 20 of 20.", "Whether a crystal, alloy or strained film is ferroelectric when cold, in r²SCAN+rVV10, PBEsol and the LDA: it's right in 17, 15 and 17 of 19 (mark 80%). That passes.", "SrTiO₃'s permittivity between ±1 MV/cm at room temperature, from a fit that is probably extrapolated, and which of two directions in rutile a field lowers more, in r²SCAN+rVV10, PBEsol and the LDA: 1 value is off by 39%, 54% and 17%, or with signs 39%, 54% and 17% (mark 30%); the sign is right in 1, 1 and 1 of 1 (mark 100%). That misses.", "Undoped oxides' soft modes at room temperature, in r²SCAN+rVV10, PBEsol and the LDA: 11 values are off by a mean 17%, 27% and 15%, or with signs −14%, −27% and −9% (mark 15%). That misses.", "Undoped oxides' lattice constants at room temperature, in r²SCAN+rVV10, PBEsol and the LDA: 12 values are off by a mean 0.2%, 0.3% and 1.2%, or with signs −0.2%, −0.3% and −1.2% (mark 0.5%). That passes.", "Undoped oxides' optical permittivity, which for the first method is PBEsol's on its structure, in r²SCAN+rVV10, PBEsol and the LDA: 7 values are off by a mean 15%, 16% and 15%, or with signs 15%, 16% and 15% (mark 10%). That misses.", "Undoped oxides' gaps, mostly optical ones, in HSE06, the dielectric-dependent hybrid, r²SCAN+rVV10, PBEsol and the LDA: 18 values are off by a mean 8%, 6%, 29%, 42% and 40%, or with signs −2.6%, 3.0%, −29%, −42% and −40% (mark 10%); 11 changes are off by 38%, 20%, 38%, 48% and 43% of their mean size (mark 50%); the sign is right in 10, 11, 10, 9 and 10 of 11 (mark 80%). That passes.", "No superlattice has a check against measurements.", "Undoped SrTiO₃ is slightly ferroelectric here in r²SCAN+rVV10 and PBEsol, but not in the LDA, so a change that undoes this can raise its permittivity. The real crystal isn't polar even when cold, because of its ions' quantum motion, which is left out here.", "A ferroelectric cell's permittivity is that of one frozen domain. So a dopant or strain that makes it more polar can lower it here, and yet raise it at room temperature, by bringing the Curie point nearer. No such permittivity has a check against measurements.", "A finer k-mesh moved a soft mode's force constant by up to 0.1 eV/Å² in rutile, anatase and SrTiO₃, which is about 3% of a permittivity of 100, and 30% of one of 1,000. Equivalent axes can differ by as much. Four cases were repeated whole on finer meshes, which moved their gaps by under 1%.", "In the first 63 repeats in Quantum ESPRESSO, with other potentials, PBEsol's 1/ε differed by a median 3%. Soft crystals differed more: KTaO₃'s permittivity was about 330 here and 2,500 there, and BaO's 109 and 75.", "The learned potential slightly favours polar forms. Of the first 135 cells that were searched again from another seed, two ended lower, by 1 and 4 meV per formula unit. "], "doubts": ["Some of these results are doubtful; see the notes after them."], "static_permittivity_normal_to_the_layers": {"r²SCAN+rVV10": 72.7, "PBEsol": 84.7, "LDA": 174}, "static_permittivity_along_a_b_c": {"r²SCAN+rVV10": [120, 120, 72.6], "PBEsol": [116, 116, 84.6], "LDA": [218, 218, 173]}, "mean_static_permittivity": {"r²SCAN+rVV10": 104, "PBEsol": 106, "LDA": 203}, "principal_static_permittivities": {"r²SCAN+rVV10": [52.9, 113, 147], "PBEsol": [58.5, 116, 142], "LDA": [118, 227, 266]}, "optical_permittivity_along_a_b_c": {"PBEsol on the r²SCAN+rVV10 structure": [6.1, 6.1, 5.99], "PBEsol": [6.09, 6.09, 6.03], "LDA": [6.31, 6.31, 6.29]}, "normal to the layers": {"static_permittivity's_numerical_range": {"r²SCAN+rVV10": [70.4, 75.1], "PBEsol": [81.7, 88.0], "LDA": [162, 187]}, "permittivity_between_fields_of_±1_MV_per_cm": {"r²SCAN+rVV10": 287, "PBEsol": 284, "LDA": 249}, "polarisation_gained_in_each_field_uC_per_cm2": {"r²SCAN+rVV10": [45.57, 5.12], "PBEsol": [44.33, 5.76], "LDA": [35.34, 8.65]}, "energy_stored_in_each_field_J_per_cm3": {"r²SCAN+rVV10": [4.74, 2.4], "PBEsol": [5.03, 2.66], "LDA": [4.81, 3.68]}}, "soft_mode_along_a_b_c_per_cm": {"r²SCAN+rVV10": [125, 125, 138], "PBEsol": [118, 118, 116], "LDA": [97, 97, 102]}, "its_share_of_the_ions'_permittivity": {"r²SCAN+rVV10": [0.48, 0.48, 0.24], "PBEsol": [0.4, 0.4, 0.13], "LDA": [0.49, 0.49, 0.58]}, "the_cell's_lowest_and_highest_optical_vibration_per_cm": {"PBEsol": [25, 813]}, "gap_eV": {"r²SCAN+rVV10": 2.46, "PBEsol": 2.08, "LDA": 1.92, "HSE06": 3.55, "dielectric-dependent hybrid": 3.52}, "dielectric-dependent_hybrid's_share_of_exact_exchange": 0.165, "space_group": {"r²SCAN+rVV10": "Cm, with a polar distortion", "PBEsol": "Cm, with a polar distortion", "LDA": "Cm, with a polar distortion"}, "a_b_c_A": {"r²SCAN+rVV10": [3.947, 3.947, 3.96], "PBEsol": [3.939, 3.939, 3.946], "LDA": [3.902, 3.902, 3.903]}, "angles_deg": {"r²SCAN+rVV10": [90.1, 90.1, 89.9], "PBEsol": [90.1, 90.1, 89.9], "LDA": [90.0, 90.0, 90.0]}, "volume_per_formula_unit_A3": {"r²SCAN+rVV10": 61.69, "PBEsol": 61.24, "LDA": 59.41}, "mean_polar_shift_of_Ti_along_a_b_c_A": {"r²SCAN+rVV10": [0.071, 0.071, -0.092], "PBEsol": [0.075, 0.075, -0.086], "LDA": [0.051, 0.051, -0.056]}, "polarisation_of_the_ions'_shifts_by_formal_charges_uC_per_cm2": {"r²SCAN+rVV10": 18.7, "PBEsol": 19.4, "LDA": 13.4}, "mean_angle_at_the_anions_that_join_octahedra_deg": {"r²SCAN+rVV10": 173.9, "PBEsol": 173.7, "LDA": 175.6}, "what_explains_them_in_r²SCAN+rVV10": {"by_element": {"Sr": {"mean_bond_A": 2.761, "shortest_bond_A": 2.669, "coordination": 11.8, "largest_shift_A": 0.13, "mean_PBEsol_born_charge_along_a_b_c_e": [2.56, 2.56, 2.6]}, "Ba": {"mean_bond_A": 2.817, "shortest_bond_A": 2.757, "coordination": 11.9, "largest_shift_A": 0.11, "mean_PBEsol_born_charge_along_a_b_c_e": [2.79, 2.79, 2.77]}, "Ti": {"mean_bond_A": 1.953, "shortest_bond_A": 1.85, "coordination": 5.6, "largest_shift_A": 0.2, "mean_PBEsol_born_charge_along_a_b_c_e": [6.7, 6.7, 6.5]}, "O": {"largest_shift_A": 0.11, "mean_PBEsol_born_charge_along_a_b_c_e": [-3.12, -3.12, -3.06]}}, "framework's_bonds": {"ideal": 48, "lost": 0, "new": 0}, "valence_edge": {"over_the_mean_potential_at_the_oxygen_cores_eV": 122.17, "elements'_shares": {"O": 0.99}}, "conduction_edge": {"over_the_mean_potential_at_the_oxygen_cores_eV": 124.62, "elements'_shares": {"Ti": 0.92, "O": 0.06}}}, "changes": {"from": "perovskite SrTiO₃, stress-free", "1000 over the mean static permittivity": {"r²SCAN+rVV10": 8.1, "PBEsol": 6.4, "LDA": 3.4, "methods_agree_on_the_sign": "yes"}, "the gap, in eV": {"r²SCAN+rVV10": 0.08, "PBEsol": -0.04, "LDA": -0.06, "HSE06": 0.06, "dielectric-dependent hybrid": 0.1, "methods_agree_on_the_sign": "no"}}, "r²SCAN+rVV10_structure": {"cell_A": [[3.95, 3.95, -0.007], [3.944, -3.944, 0.0], [0.015, 0.015, -15.839]], "fractional_positions": {"Sr": "0.0078 0.0000 0.7550; 0.0088 0.0000 0.0000; 0.5078 0.5000 0.7550; 0.5088 0.5000 0.0000", "Ba": "0.0031 0.0000 0.5039; 0.0040 0.0000 0.2485; 0.5031 0.5000 0.5039; 0.5040 0.5000 0.2485", "Ti": "0.0127 0.5000 0.8786; 0.0109 0.5000 0.6342; 0.0111 0.5000 0.3792; 0.0128 0.5000 0.1236; 0.5127 0.0000 0.8786; 0.5109 0.0000 0.6342; 0.5111 0.0000 0.3792; 0.5128 0.0000 0.1236", "O": "0.9921 0.5000 0.7508; 0.9971 0.5000 0.4989; 0.9975 0.5000 0.2441; 0.9924 0.5000 0.9960; 0.2433 0.2509 0.8732; 0.4921 0.0000 0.7508; 0.2431 0.2511 0.6303; 0.4971 0.0000 0.4989; 0.2440 0.2515 0.3736; 0.4975 0.0000 0.2441; 0.2443 0.2515 0.1166; 0.4924 0.0000 0.9960; 0.2433 0.7491 0.8732; 0.2431 0.7489 0.6303; 0.2440 0.7485 0.3736; 0.2443 0.7485 0.1166; 0.7433 0.2491 0.8732; 0.7433 0.7509 0.8732; 0.7431 0.2489 0.6303; 0.7431 0.7511 0.6303; 0.7440 0.2485 0.3736; 0.7440 0.7515 0.3736; 0.7443 0.2485 0.1166; 0.7443 0.7515 0.1166"}}, "notes_on_the_results": {"doubts": ["The functionals differ more than twofold on the static permittivity normal to the layers.", "In r²SCAN+rVV10, PBEsol and the LDA a field of 1 MV/cm seems to switch the cell to another polarisation or form, which may even lie slightly lower, so the permittivity between the fields includes that jump, and may not be reversible.", "In r²SCAN+rVV10, PBEsol and the LDA the cell is polar, so its permittivity may be a frozen ferroelectric's, and far from that at room temperature.", "In PBEsol and the LDA a vibration is so flat that the space group, and the directions of any tilts or polarisation, aren't settled."]}, "run_times": ["a search with the learned potential PET-MAD, 3 runs (20 to 40 atoms): 81 to 339 s each on 16 vCPUs (AMD EPYC).", "PBEsol relaxation in VASP, 2 runs (40 atoms): 335 to 576 s each on 32 vCPUs (AMD EPYC, Intel Xeon).", "PBEsol forces on displaced atoms in VASP, 5 runs (40 atoms): 1,116 to 1,818 s each on 32 vCPUs (AMD EPYC, Intel Xeon).", "r²SCAN+rVV10 relaxation in VASP, 2 runs (40 atoms): 1,009 to 1,477 s each on 32 vCPUs (AMD EPYC).", "PBEsol permittivity and Born charges by perturbation theory in VASP, 2 runs (40 atoms): 1,555 to 1,847 s each on 32 vCPUs (AMD EPYC).", "r²SCAN+rVV10 forces on displaced atoms in VASP, 4 runs (40 atoms): 960 to 1,617 s each on 32 vCPUs (AMD EPYC, Intel Xeon).", "r²SCAN+rVV10 relaxation under constant forces in VASP, 5 runs (40 atoms): 1,375 to 2,215 s each on 32 vCPUs (AMD EPYC, Intel Xeon).", "r²SCAN+rVV10 levels on a fine mesh in VASP (40 atoms): 573 s on 32 vCPUs (AMD EPYC).", "PBEsol relaxation under constant forces in VASP, 3 runs (40 atoms): 193 to 1,212 s each on 32 vCPUs (AMD EPYC, Intel Xeon).", "PBEsol levels on a fine mesh in VASP, 2 runs (40 atoms): 363 to 437 s each on 32 vCPUs (AMD EPYC).", "LDA relaxation in VASP (40 atoms): 802 s on 32 vCPUs (AMD EPYC).", "LDA forces on displaced atoms in VASP, 2 runs (40 atoms): 145 to 2,174 s each on 32 vCPUs (AMD EPYC, Intel Xeon).", "LDA permittivity and Born charges by perturbation theory in VASP (40 atoms): 2,153 s on 32 vCPUs (Intel Xeon).", "LDA relaxation under constant forces in VASP, 2 runs (40 atoms): 485 to 945 s each on 32 vCPUs (AMD EPYC).", "LDA levels on a fine mesh in VASP (40 atoms): 352 s on 32 vCPUs (Intel Xeon).", "HSE06 single point in VASP, 3 runs (20 to 40 atoms): 371 to 2,544 s each on 32 vCPUs (AMD EPYC).", "dielectric-dependent hybrid single point in VASP (40 atoms): 2,158 s on 32 vCPUs (AMD EPYC).", "PBEsol relaxation in VASP, 6 runs (20 atoms): 125 to 316 s each on 16 vCPUs (AMD EPYC, Intel Xeon).", "PBEsol forces on displaced atoms in VASP, 4 runs (20 atoms): 767 to 1,289 s each on 16 vCPUs (AMD EPYC).", "r²SCAN+rVV10 relaxation in VASP, 3 runs (20 atoms): 293 to 1,237 s each on 16 vCPUs (AMD EPYC).", "PBEsol permittivity and Born charges by perturbation theory in VASP, 2 runs (20 atoms): 1,120 to 1,308 s each on 16 vCPUs (AMD EPYC, Intel Xeon).", "r²SCAN+rVV10 forces on displaced atoms in VASP, 5 runs (20 atoms): 593 to 859 s each on 16 vCPUs (AMD EPYC).", "LDA relaxation in VASP, 2 runs (20 atoms): 174 to 856 s each on 16 vCPUs (AMD EPYC, Intel Xeon).", "LDA forces on displaced atoms in VASP, 3 runs (20 atoms): 135 to 547 s each on 16 vCPUs (AMD EPYC).", "PBEsol levels on a fine mesh in VASP, 2 runs (20 atoms): 176 to 291 s each on 16 vCPUs (AMD EPYC)."]}